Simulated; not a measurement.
{"formula": "PbIn2S4", "space_group": "Pnma", "property": "refractive index and optical absorption", "method": {"name": "r²SCAN by independent particles, moved to HSE06's gap, without excitons, local fields, phonons or spin–orbit coupling", "program": "dft", "known_error": "In our tests on 54 crystals with direct gaps over 1.2 eV, it missed the refractive index measured below the gap by 3% on average, while Abbe numbers were about a quarter too high, and absorption near the edge was often only half the measured."}, "notes": ["If p, d or f levels of Pb form a band edge, spin–orbit coupling mixes them, which can brighten a weak or forbidden transition, though not one that parity forbids, and can shrink the spread between polarisations.", "The onsets share the error of HSE06's gap. In our tests on 150 semiconductors to which it gave 1 to 4 eV, HSE06 missed the measured gap by 0.3 eV on average, and was up to about 1 eV too narrow in ionic ones.", "Coordinates of k are in the reciprocal axes of the conventional cell.", "The remaining notes are on the crystal's structure and ground state.", "With spin–orbit coupling a gap in r²SCAN is usually too narrow, so it needn't be nearer the real one than the gap without."], "caution": "Some of these results are doubtful; see the notes after them.", "values": {"refractive_index_at_long_wavelengths": 2.94, "electronic_permittivity": 8.66, "refractive_index_at_589_nm": 3.3, "refractive_index_at_589_nm_by_polarisation": {"along a": 3.32, "along b": 3.27, "along c": 3.31}, "birefringence_at_long_wavelengths": 0.016, "birefringence_at_589_nm": 0.056, "abbe_number": null, "onset_of_direct_absorption_at_1_per_μm_eV": 2.52, "onset_above_band_gap_eV": 0.38, "onset_of_direct_absorption_at_10_per_μm_eV": 2.73, "direct_absorption_at_589_nm_per_μm": 0, "efficiency_of_an_ideal_solar_cell_0.5_μm_thick_by_direct_absorption_percent": 10.3}, "structure": {"cell": {"a": 11.902, "b": 3.867, "c": 13.746}, "sites": [["Pb", "4c", 0.2541, 0.25, 0.1621], ["In", "4c", 0.0689, 0.25, 0.3872], ["In", "4c", 0.0802, 0.25, 0.9018], ["S", "4c", 0.0882, 0.25, 0.5724], ["S", "4c", 0.2946, 0.25, 0.8363], ["S", "4c", 0.3768, 0.25, 0.528], ["S", "4c", 0.4629, 0.25, 0.2807]], "relaxed_in": "r²SCAN", "starting_structure": "a measured one from the Crystallography Open Database"}, "ground_state": {"method": "r²SCAN", "program": "dft", "energy_above_hull_meV_per_atom": 0, "magnetic_order": "none"}, "notes_on_the_results": {"notes": ["Every transition is moved up by 0.37 eV, which makes the least direct gap 2.43 eV, as in HSE06. The band gap in HSE06 is 2.14 eV, and without phonons nothing is absorbed between the two.", "The transition across r²SCAN's least direct gap, at a point near k = (0, 0, 0.39), is weak: its Kane energy 2|p|²/m is 0.14 eV, as a mean over polarisations (0.00 along a, 0.00 along b and 0.40 along c). That is summed over the 2 transitions within about 0.03 eV of the lowest. The first transition at that point whose mean Kane energy is 1 eV or more lies 0.28 eV higher.", "Some polarisation reaches 1 per μm at 2.47 eV, and at 2.56 eV all of them do, a spread of 0.08 eV. By axis, it is first reached at 2.52 eV along a, 2.56 eV along b and 2.47 eV along c.", "Up to 9 eV, the mean ε₂, smoothed by 0.1 eV, has a peak of 15 at 4.6 eV.", "The mean index rises by 0.4928 from 656 to 486 nm, for an Abbe number of 4.7, which doesn't count, since the crystal absorbs at or near those wavelengths.", "Sunlight (AM1.5G) offers 11.6 mA/cm² above the band gap of 2.14 eV, of which a film 500 nm thick on a mirror, with no reflection at its front, absorbs 6.2 by direct transitions. With only the radiative loss of a perfect absorber with that gap, a film's efficiency would be 10.3%.", "Spin–orbit coupling, which is left out, narrows the least direct gap by 0.08 eV, and may move the onsets by as much.", "The remaining notes are on the crystal's structure and ground state.", "The crystal's relaxation moved far from the starting structure.", "Learned potentials relaxed some other structures of this formula and put them higher, and DFT didn't calculate them, so one may still be lower.", "Spin–orbit coupling narrows the gap in r²SCAN little, if at all. In our tests on such compounds of Pb, Bi or Po, that gap was typically 20 to 30% narrower than HSE06's, which may itself be too wide."]}, "run_times": {"this_property": ["HSE06 single point with band energies (28 atoms, 24 k-points, bands at 10 k-points): 78 s on 32 vCPUs (AMD EPYC).", "r²SCAN single point with independent-particle optics, 2 runs (28 atoms, 28 k-points): 95 s (1 k-point for the optics, 47 empty bands) and 22 min (118 empty bands, k·p interpolation between the k-points) on 4 vCPUs (AMD EPYC).", "Together these used 2.3 vCPU-hours."]}}